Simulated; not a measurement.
{"formula": "Y5Rh2Te", "space_group": "I4/mcm", "property": "optical response and colour of a metal", "method": {"name": "r²SCAN", "program": "dft", "known_error": "In our tests on 21 metals, its reflectance near 633 nm missed the measured one by 4 percentage points in the median, but by 19 to 28 in copper, TiN and AuAl₂, and in an earlier test by 38 in VN."}, "notes": ["The spectrum is that of independent particles, without local fields or spin–orbit coupling. The free electrons' damping isn't calculated, but taken as 0.1 eV. The transitions between bands are smeared by 0.1 eV, and their lifetimes, which would smooth peaks and dips, are left out.", "A reflectance is a flat surface's at normal incidence, and the colour is that of its mirror reflection in daylight. They and ε are means over polarisations. The film is free-standing and has that mean ε, and the sunlight is AM1.5G. The sphere is far smaller than the wavelength, and a value for a range is a mean over photon energy. The dip is the lowest clear local minimum from 390 to 750 nm, and its place is only rough.", "The lowest plasmon is taken as the first energy at which ε₁ rises through zero with an ε₂ under 2, or under 5 if that zero is sharp. The strongest peak of energy loss can lie far higher. Over 8 eV ε₁ often grazes zero, so the plasmon can be many eV wide, and another zero could have counted. Its energy hasn't been tested against measurement."], "values": {"unscreened_plasma_energy_of_free_electrons_eV": 2.0, "least_unscreened_plasma_energy_over_polarisations_eV": 1.86, "polarisation_of_plasmon_and_onset": "along c", "lowest_plasmon_eV": 12.44, "interband_onset_eV": null, "reflectance_percent": {"450 nm": 44, "550 nm": 46, "633 nm": 49, "650 nm": 49}, "permittivity_at_633_nm": {"ε1": 0.74, "ε2": 16}, "dip_in_reflectance": {"wavelength_nm": 400, "reflectance_percent": 42}, "interband_ε2": {"0.5 eV": 51, "0.75 eV": 47, "1 eV": 34, "1.25 eV": 23, "1.5 eV": 22, "2 eV": 15, "3 eV": 12, "5 eV": 7.7}, "colour_CIELAB": {"L*": 74, "a*": 2, "b*": 3, "C*": 4}, "sunlight_absorbed_by_an_opaque_piece_percent": 47, "daylight_through_a_10_nm_film_percent": 32, "width_of_hyperbolic_range_eV": 0.0, "absorption_of_a_small_sphere_in_water_um2_per_um3": {"400 to 700 nm": 17, "700 to 1350 nm": 6.3}, "mean_interband_ε2_from_800_to_2500_nm": 34}, "structure": {"cell": {"a": 7.697, "c": 13.713}, "sites": [["Y", "4c", 0, 0, 0], ["Y", "16l", 0.1544, 0.6544, 0.1359], ["Rh", "8h", 0.3569, 0.8569, 0], ["Te", "4a", 0, 0, 0.25]], "relaxed_in": "r²SCAN", "starting_structure": "a calculated one from the Alexandria database"}, "ground_state": {"method": "r²SCAN", "program": "dft", "energy_above_hull_meV_per_atom": 36, "magnetic_order": "none", "kind_of_order_is_decided_in_this_method": false}, "notes_on_the_results": {"notes": ["The free electrons' plasma energy is 2.00 eV (1.9 across c and 2.2 along c). The plasmon is given for light polarised along c, where the crystal conducts best. That polarisation's ε₁ first rises through zero at 0.68 eV, but with an ε₂ of 38 that is too damped to count as a plasmon. The lowest zero that is sharp, or has little loss, is the plasmon at 12.44 eV.", "For light polarised along c, the ε₂ of the transitions between bands is already over 1 at 0.3 eV, the lowest energy that is looked at, so no onset is given. A clear window, in which it stays under 1 just above the plasmon, is looked for only where the plasmon lies under 5 eV.", "The absorption of a small sphere of it in water has no strong, clear peak between 0.5 and 5 eV, but rises to 62 μm² per μm³ by 5 eV. The sphere's plasmon needs ε₁ near −3.5 and a small ε₂.", "From 1.46 eV to 1.84 eV, ε₁ is negative for one polarisation and positive for another, and that is the widest of several such stretches. But to count as hyperbolic it has to be larger in size than ε₂ in both, and no such range is 0.05 eV wide. Within that stretch it comes nearest at 1.59 eV, where ε is −1.5 + 20i across c and 1.4 + 20i along c."]}, "run_times": {"this_property": ["r²SCAN single point with independent-particle optics (16 atoms, 144 k-points, 36-point k-mesh for the optics, 288 bands, k·p interpolation between the k-points): 2.6 min on 4 vCPUs (Intel Xeon)."]}}